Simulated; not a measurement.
{"formula": "BaBiO(BO3)", "space_group": "Pnma", "property": "effective masses", "method": {"name": "r²SCAN without spin–orbit coupling or phonons, as the bare bands' conductivity masses, averaged over each edge's carriers at 300 K", "program": "The DFT code and BoltzTraP2 26.3.1"}, "notes": ["A carrier's mass is the harmonic mean over directions.", "The distance to the next band is the least at one k-point, among the states within 0.1 eV of the edge.", "Spin–orbit coupling on its heavy atoms can change the masses markedly.", "Coordinates of k are in the reciprocal axes of the conventional cell.", "The remaining notes are on the crystal's structure and ground state.", "With spin–orbit coupling a gap in r²SCAN is usually too narrow, so it needn't be nearer the real one than the gap without."], "caution": "Some of these results are doubtful; see the notes after them.", "structure": {"cell": {"a": 8.648, "b": 5.15, "c": 9.715}, "sites": [["Ba", "4c", 0.0069, 0.25, 0.184], ["Bi", "4c", 0.1936, 0.25, 0.562], ["B", "4c", 0.2987, 0.25, 0.9429], ["O", "4c", 0.311, 0.25, 0.0853], ["O", "4c", 0.4241, 0.25, 0.5839], ["O", "8d", 0.2066, 0.5141, 0.3771]], "relaxed_in": "r²SCAN", "starting_structure": "a calculated one from the Materials Project"}, "values": {"electron_mass_mₑ": 0.79, "electron_masses_by_direction_mₑ": {"along c": 0.55, "along b": 0.74, "along a": 1.6}, "electron_density_of_states_mass_mₑ": 1.3, "effective_density_of_conduction_states_at_300_K_per_cm3": 3.6e+19, "conduction_bottom_at": "near k = (0.3, 0, 0)", "distance_to_the_next_conduction_band_eV": 0.0, "hole_mass_mₑ": 6.2, "hole_masses_by_direction_mₑ": {"along c": 5.0, "along b": 6.3, "along a": 7.9}, "hole_density_of_states_mass_mₑ": 12, "effective_density_of_valence_states_at_300_K_per_cm3": 1e+21, "valence_top_at": "near k = (0.04, 0.04, 0.17)", "distance_to_the_next_valence_band_eV": 0.0}, "ground_state": {"method": "r²SCAN", "program": "dft", "energy_above_hull_meV_per_atom": 0, "magnetic_order": "none"}, "notes_on_the_results": {"notes": ["HSE06 puts the valence top near k = (0.26, 0.5, 0), so the holes' masses may differ from these.", "The remaining notes are on the crystal's structure and ground state.", "Without spin–orbit coupling, a wide gap in r²SCAN of an oxide of Bi is typically within about 10% of the measured edge of absorption."], "on_the_method": {"known_error": "We have no test on bands as narrow as its holes', whose masses depend strongly on the functional, and whose real carriers often hop as small polarons."}}, "run_times": {"this_property": ["r²SCAN single point with band energies, 6 runs (28 atoms, 24 k-points): from 11 s (bands at 35 k-points) to 39 s (bands at 320 k-points) on 16 vCPUs (AMD EPYC), summing to 2.7 min.", "r²SCAN single point with band energies (28 atoms, 24 k-points, bands at 1 k-point): 13 s on 4 vCPUs (AMD EPYC).", "BoltzTraP2, band interpolation and Boltzmann transport (28 atoms, 12 bands, 516 irreducible k-points): 14 s on 4 vCPUs (AMD EPYC).", "Together these used 46 vCPU-minutes."]}}